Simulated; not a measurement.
{"formula": "Sc6Pd5In", "space_group": "Immm", "property": "optical response and colour of a metal", "method": {"name": "r²SCAN", "program": "dft", "known_error": "In our tests on 21 metals, its reflectance near 633 nm missed the measured one by 4 percentage points in the median, but by 19 to 28 in copper, TiN and AuAl₂, and in an earlier test by 38 in VN."}, "notes": ["The spectrum is that of independent particles, without local fields or spin–orbit coupling. The free electrons' damping isn't calculated, but taken as 0.1 eV. The transitions between bands are smeared by 0.1 eV, and their lifetimes, which would smooth peaks and dips, are left out.", "A reflectance is a flat surface's at normal incidence, and the colour is that of its mirror reflection in daylight. They and ε are means over polarisations. The film is free-standing and has that mean ε, and the sunlight is AM1.5G. The sphere is far smaller than the wavelength, and a value for a range is a mean over photon energy. The dip is the lowest clear local minimum from 390 to 750 nm, and its place is only rough.", "The lowest plasmon is taken as the first energy at which ε₁ rises through zero with an ε₂ under 2, or under 5 if that zero is sharp. The strongest peak of energy loss can lie far higher. Over 8 eV ε₁ often grazes zero, so the plasmon can be many eV wide, and another zero could have counted. Its energy hasn't been tested against measurement."], "structure": {"cell": {"a": 4.711, "b": 6.697, "c": 14.144}, "sites": [["Sc", "4g", 0, 0.2345, 0], ["Sc", "8l", 0, 0.2565, 0.3275], ["Pd", "2b", 0, 0.5, 0.5], ["Pd", "4i", 0, 0, 0.1688], ["Pd", "4j", 0.5, 0, 0.3437], ["In", "2c", 0.5, 0.5, 0]], "relaxed_in": "r²SCAN", "starting_structure": "a calculated one from the Alexandria database"}, "values": {"unscreened_plasma_energy_of_free_electrons_eV": 4.71, "least_unscreened_plasma_energy_over_polarisations_eV": 4.12, "polarisation_of_plasmon_and_onset": "along a", "lowest_plasmon_eV": 11.88, "interband_onset_eV": null, "reflectance_percent": {"450 nm": 28, "550 nm": 35, "633 nm": 49, "650 nm": 52}, "permittivity_at_633_nm": {"ε1": -3.3, "ε2": 6.8}, "dip_in_reflectance": {"wavelength_nm": 420, "reflectance_percent": 28}, "interband_ε2": {"0.5 eV": 68, "0.75 eV": 27, "1 eV": 14, "1.25 eV": 9.4, "1.5 eV": 7.7, "2 eV": 6.4, "3 eV": 6.4, "5 eV": 12}, "plasmonic_quality_−ε1/ε2_at_633_nm": 0.49, "colour_CIELAB": {"L*": 67, "a*": 9, "b*": 13, "C*": 16}, "sunlight_absorbed_by_an_opaque_piece_percent": 40, "daylight_through_a_10_nm_film_percent": 55, "width_of_hyperbolic_range_eV": 0.0, "absorption_of_a_small_sphere_in_water_um2_per_um3": {"400 to 700 nm": 27, "700 to 1350 nm": 8.2}, "mean_interband_ε2_from_800_to_2500_nm": 20}, "ground_state": {"method": "r²SCAN", "program": "dft", "energy_above_hull_meV_per_atom": 31, "magnetic_order": "none"}, "notes_on_the_results": {"notes": ["The free electrons' plasma energy is 4.71 eV (5.0 along a, 4.9 along b and 4.1 along c). The plasmon is given for light polarised along a, where the crystal conducts best. That polarisation's ε₁ first rises through zero at 2.30 eV, but with an ε₂ of 5.7 that is too damped to count as a plasmon. The lowest zero that is sharp, or has little loss, is the plasmon at 11.88 eV.", "Up to 8 eV, the mean ε₂ of the transitions between bands has a local peak of 14 at 4.5 eV. For light polarised along a, the ε₂ of the transitions between bands is already over 1 at 0.3 eV, the lowest energy that is looked at, so no onset is given. A clear window, in which it stays under 1 just above the plasmon, is looked for only where the plasmon lies under 5 eV.", "At 633 nm, depending on the polarisation, it reflects 50% along a, 50% along b and 48% along c, a contrast of 2 points.", "Between 0.5 and 5 eV, a small sphere of it in water absorbs with its most prominent peak at 2.12 eV, where its cross-section for each volume is 34 μm² per μm³ and ε is −1.9 + 6.1i for the polarisation that absorbs most. By 5 eV that cross-section has risen further, to 42. The sphere's plasmon needs ε₁ near −3.5 and a small ε₂.", "From 2.27 eV to 2.36 eV, ε₁ is negative for one polarisation and positive for another, and that is the widest of several such stretches. But to count as hyperbolic it has to be larger in size than ε₂ in both, and no such range is 0.05 eV wide. Within that stretch it comes nearest at 2.30 eV, where ε is 0.00 + 5.7i along a, −0.34 + 6.4i along b and 0.36 + 5.8i along c."]}, "run_times": {"this_property": ["r²SCAN single point with independent-particle optics (12 atoms, 243 k-points, 207 bands, k·p interpolation between the k-points): 1.8 min on 4 vCPUs (AMD EPYC)."]}}